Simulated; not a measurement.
{"formula": "La3Au4Si2", "space_group": "C2/m", "property": "orbital make-up of the electronic states", "method": {"name": "r²SCAN, with Löwdin's projections of the states", "program": "our DFT code", "known_error": "In our tests on 61 crystals, our DFT code and VASP agreed within 0.05 eV on a centre and 1 point on a share nine times in ten, but another choice of orbitals often changes a share by 10 to 60% of itself, and typically moves a centre by 0.1 eV, or by 0.3 for an early metal's d and 0.7 for a metal's p."}, "notes": ["Our DFT code projects the states on free atoms' orbitals, made orthogonal by Löwdin's method, and our own script averages over energy, so counts and shares are approximate.", "A shell's centre is the mean energy of the middle 80% of its filled states, over all its element's atoms, and its marks are the means around their 10% and 90% points. Its count includes its share of the bonds, so a formally empty shell has one too.", "Energies are from the Fermi level, and states are counted down to −12 eV, or −17 for La 5d and Si 3p. A shell may have gaps between its marks, so its centre is a mean and needn't be a level. Weight in a distant band can pull a mark far out, and the centre too.", "Densities of states are of both spins, and are converged to about 5%, except beside narrow peaks and in dips. Those at the Fermi level are averaged over about 0.1 eV, so beside a steep edge they take in its tail.", "The rest of the states lies in shells that aren't named, such as most elements' outer s, or in no orbital, as between the atoms. Most metals' empty p shells aren't projected on, so their neighbours' counts and shares take in part of that weight.", "The d shell of La is wide enough to take in part of the neighbours' states, so its weight in the filled states and at the Fermi level can be too high.", "The f shell of La is empty in the free atom, so its count is mixed in from other states, and its weight in the filled states and at the Fermi level depends much on the projection.", "These states are calculated without spin–orbit coupling, which would split Au 5d."], "values": {"filled_shells": {"La 5d": {"electrons_per_atom": 2.1, "centre_eV": -2.81, "lower_mark_eV": -6.7, "upper_mark_eV": -0.4}, "La 4f": {"electrons_per_atom": 0.2, "centre_eV": -2.04, "lower_mark_eV": -5.5, "upper_mark_eV": -0.3}, "Au 5d": {"electrons_per_atom": 9.5, "centre_eV": -5.1, "lower_mark_eV": -6.1, "upper_mark_eV": -3.8}, "Si 3p": {"electrons_per_atom": 3.2, "centre_eV": -2.48, "lower_mark_eV": -6.0, "upper_mark_eV": -0.5}}, "states_at_the_fermi_level_per_eV_per_atom": 0.31, "mean_states_per_eV_per_atom_in_ranges_from_the_fermi_level": {"−1.5 to 0 eV": 0.58, "−0.3 to 0 eV": 0.33, "0 to 0.3 eV": 0.38, "0 to 1.5 eV": 0.63}, "shares_at_the_fermi_level_percent": {"La 5d": 52, "Si 3p": 14, "La 4f": 7, "Au 5d": 5, "the rest": 22}, "states_at_the_fermi_level_per_eV_per_atom_of_its_element": {"La 5d": 0.49, "La 4f": 0.063, "Au 5d": 0.037, "Si 3p": 0.19}}, "structure": {"cell": {"a": 11.298, "b": 4.454, "c": 8.895, "beta": 107.53}, "sites": [["La", "2a", 0, 0, 0], ["La", "4i", 0.3357, 0, 0.3369], ["Au", "4i", 0.0589, 0, 0.3807], ["Au", "4i", 0.286, 0, 0.9302], ["Si", "4i", 0.3937, 0, 0.7195]], "relaxed_in": "r²SCAN", "starting_structure": "a calculated one from the Alexandria database"}, "ground_state": {"method": "r²SCAN", "program": "our DFT code", "energy_above_hull_meV_per_atom": 6, "magnetic_order": "none"}, "notes_on_the_results": {"notes": ["Within 1.5 eV of the Fermi level the density of states, per eV and atom and averaged over about 0.1 eV, is highest (0.86) at +0.65 eV. Within 1.5 eV of the Fermi level it is lowest (0.31) at the Fermi level."]}, "run_times": {"this_property": ["Our DFT code, r²SCAN single point with density of states (9 atoms, 405 k-points, 2,048-point k-mesh for the density of states): 28 s on 16 vCPUs (AMD EPYC)."]}}